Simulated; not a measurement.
{"formula": "PbFe2I8", "space_group": "C2/m", "property": "relaxed structure and formation energy", "method": {"name": "r²SCAN+U+rVV10 (U = 2.5 eV on Fe)", "program": "dft", "known_error": "On oxides and halides with a U in our tests, it missed measured formation enthalpies by 0.03 eV per atom and volumes by 2% on average. Its competing phases and elements may have used any of our builds. Put on one zero, their energies agreed within 0.13 meV per atom in nine of ten, but about one magnetic run in fifty ended in another state."}, "notes": ["A learned potential took the relaxation's first steps, and DFT finished it. No distortion of lower symmetry was looked for, except any that an order of spins or orbitals brings, so the crystal may be unstable against one.", "The values with spin–orbit coupling rest on a further run, with no atom moved and the spins started along c. All the others leave it out. In our tests on four compounds of Pb, formation energies lay 0.12 eV per atom below measured enthalpies on average without the coupling, and 0.03 below with it.", "The hull is built from a list of measured and predicted phases of these elements, in the same method. Most of those were relaxed by a learned potential and then loosely by DFT, which in a few left the potential's cell as it was.", "The energies of the metals with a U, and of O₂, F₂ and Cl₂, each have a shift that is fitted to measured formation enthalpies.", "A label such as I1 counts that element's sites, in the structure's order.", "The formation energy is relative to fcc Pb, Fe's fitted energy and solid I₂.", "Its gap is called direct or indirect in the zone of the magnetic cell, which is twice as large as the crystal's primitive cell and folds its bands.", "In our tests on five chlorides and bromides, the gap in r²SCAN with a U was up to 1.5 eV too narrow.", "With spin–orbit coupling a gap in r²SCAN+U+rVV10 is usually too narrow, so it needn't be nearer the real one than the gap without.", "r²SCAN+U+rVV10 can choose the wrong magnetic order, or give one to a crystal that really has none."], "caution": "Some of these results are doubtful; see the notes after them.", "structure": {"cell": {"a": 15.198, "b": 8.535, "c": 7.092, "beta": 94.62}, "sites": [["Pb", "2a", 0, 0, 0], ["Fe", "4i", 0.1778, 0, 0.6277], ["I", "4i", 0.1817, 0, 0.2658], ["I", "4i", 0.3356, 0, 0.7635], ["I", "8j", 0.0925, 0.2435, 0.7341]], "relaxed_in": "r²SCAN+U+rVV10 (U = 2.5 eV on Fe)", "before_relaxation": {"source": "a calculated one from the Alexandria database", "space_group": "C2/m", "cell": {"a": 13.847, "b": 11.384, "c": 7.225, "beta": 97.67}, "sites": [["Pb", "2a", 0, 0, 0], ["Fe", "4i", 0.2003, 0, 0.6517], ["I", "4i", 0.2018, 0, 0.2955], ["I", "4i", 0.3752, 0, 0.794], ["I", "8j", 0.1102, 0.183, 0.7554]]}}, "values": {"formation_energy_eV_per_atom": -0.355, "energy_above_hull_meV_per_atom": 80, "band_gap_eV": 1.37, "gap_is_direct": false, "least_direct_gap_eV": 1.39, "density_g_per_cm3": 4.83, "volume_Å3_per_atom": 41.68, "magnetic_order": "antiferromagnetic", "kind_of_order_is_decided_in_this_method": true, "net_moment_μB_per_formula_unit": 0.0, "formation_energy_with_spin_orbit_eV_per_atom": -0.327, "band_gap_with_spin_orbit_eV": 1.24, "dimensions_of_bonding": 1, "is_polar": false, "nearest_neighbours_Å": {"Fe–I": 2.51, "Pb–I": 3.21}, "neighbours": {"Pb": "6 I (4 at 3.21 and 2 at 3.22 Å) [PbI₆ octahedron, angles 81 to 99°]", "Fe": "4 I (1 at 2.51, 1 at 2.57 and 2 at 2.59 Å) [FeI₄ tetrahedron]", "I1": "1 Fe at 2.57 Å and 1 Pb at 3.22 Å (Fe–I–Pb 120°)", "I2": "1 Fe at 2.51 Å", "I3": "1 Fe at 2.59 Å and 1 Pb at 3.21 Å (Fe–I–Pb 85°)"}, "shortest_distances_of_other_pairs_Å": {"Pb–Fe": 3.93}, "lowest_mixture_of_other_formulas": [{"formula": "FeI2", "space_group": "C2/m", "share_of_atoms": 0.545, "formation_energy_eV_per_atom": -0.431, "structure_is_from": "the Materials Project"}, {"formula": "PbI2", "space_group": "P6_3mc", "share_of_atoms": 0.273, "formation_energy_eV_per_atom": -0.732, "structure_is_from": "the Materials Project"}, {"formula": "I2", "share_of_atoms": 0.182}], "energy_above_that_mixture_meV_per_atom": 80}, "notes_on_the_results": {"notes": ["The crystal's relaxation moved far from the starting structure.", "Through its 6 I, Pb shares edges with 2 Fe, and corners with 2 Fe. Through its 4 I, Fe shares an edge with 1 Pb, and a corner with 1 Pb.", "The strongest bonds, judged by their lengths, form chains, and the shortest contact between those is I–I at 4.07 Å.", "Another structure of this formula, one from Alexandria in space group C2/m too, lies 1 meV per atom above the crystal, which counts as a tie, and has nearly the same volume.", "Occupations of the d shells' natural orbitals, out of 1 for each spin, with U = 2.5 eV on Fe: Fe, majority 1.00 × 5 and minority 0.32 × 2, 0.28, 0.13, 0.11.", "Its band edges weren't searched for again with spin–orbit coupling, so its gap with that may be too wide."]}, "run_times": {"relaxation_and_ground_state": ["The learned potential PET-OMat, first guess at the structure, which DFT may not use (11 atoms): 9 s on 4 vCPUs (AMD EPYC).", "r²SCAN+U+rVV10 single point, 8 runs (11 atoms): from 17 s (24 k-points, light settings) to 32 s (24 k-points, spin-polarised) on 4 vCPUs, summing to 3.3 min.", "r²SCAN+U+rVV10 single point, 18 runs (spin-polarised, light settings): from 8 s (22 atoms, 12 k-points) to 36 s (22 atoms, 16 k-points) on 16 vCPUs, summing to 4.9 min.", "r²SCAN+U+rVV10 relaxation, 5 runs (spin-polarised): from 8 s (11 atoms, 24 k-points, 2 steps) to 58 s (22 atoms, 48 k-points, 5 steps) on 16 vCPUs (AMD EPYC), summing to 2.3 min.", "r²SCAN+U+rVV10 single point with band energies, 4 runs (22 atoms, spin-polarised): from 23 s (8 k-points, bands at 12 k-points) to 75 s (48 k-points, bands at 57 k-points) on 16 vCPUs, summing to 2.9 min.", "r²SCAN+U+rVV10+SOC single point with band energies (22 atoms, 8 k-points, bands at 12 k-points): 60 s on 16 vCPUs (AMD EPYC).", "Together these used 3.2 vCPU-hours."]}}